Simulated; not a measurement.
{"formula": "Fr2NbSCl5", "space_group": "I4mm", "property": "spin–orbit splittings at the band edges", "method": {"name": "r²SCAN with spin–orbit coupling", "program": "dft", "known_error": "In our tests on 11 semiconductors with no atom heavier than tellurium, r²SCAN's split-off energies were typically 5% under the measured ones (in Carrier and Wei, arXiv:cond-mat/0403409), while its gaps are usually too narrow, and its spin splittings have had only one test against measurement (Sakano et al., arXiv:1205.3005)."}, "notes": ["The bands, and so the gap, were made self-consistent with spin–orbit coupling, with no atom moved.", "Coordinates of k are in the reciprocal axes of the conventional cell.", "The remaining notes are on the crystal's structure and ground state.", "Nearly all the compounds of Fr from which the hull is built are copies of like elements' compounds, so a missing competing phase is likelier than usual.", "The gap of a halide in r²SCAN+rVV10 is typically 25 to 35% too narrow, by our tests."], "structure": {"cell": {"a": 7.284, "c": 10.531}, "sites": [["Fr", "4b", 0, 0.5, 0], ["Nb", "2a", 0, 0, 0.2294], ["S", "2a", 0, 0, 0.021], ["Cl", "2a", 0, 0, 0.4767], ["Cl", "8c", 0.2339, 0.2339, 0.2525]], "relaxed_in": "r²SCAN+rVV10", "starting_structure": "a guess, made by putting other elements into another crystal's structure, with its cell estimated from like compounds, by learned potentials and a fit to DFT's volumes"}, "values": {"r²SCAN_gap_without_the_coupling_eV": 2.22, "r²SCAN_gap_with_the_coupling_eV": 2.2, "valence_top_at": "Γ", "conduction_bottom_at": "zone-boundary point k = (0, 0, 1)", "valence_spin_splitting_meV": 0, "valence_spin_splitting_coefficient_α_eV_Å": "under 0.05", "conduction_spin_splitting_meV": 0, "conduction_spin_splitting_coefficient_α_eV_Å": "under 0.05"}, "ground_state": {"method": "r²SCAN+rVV10", "program": "dft", "energy_above_hull_meV_per_atom": 0, "magnetic_order": "none"}, "notes_on_the_results": {"notes": ["Without the coupling, neither edge is a threefold level that lies clear of the other bands, so no split-off energy is given.", "Spins at the valence edge: the band's two branches lie within 1 meV of each other. Near Γ they have no splitting that is linear in k, or one with a coefficient under 0.05 eV Å. The fit gives about 0.005, which is too small to be resolved here.", "Spins at the conduction edge: the band's two branches lie within 1 meV of each other. Near the zone-boundary point k = (0, 0, 1) they have no splitting that is linear in k, or one with a coefficient under 0.05 eV Å."]}, "run_times": {"this_property": ["r²SCAN single point, 2 runs (9 atoms): 14 s (5×5×5 k-mesh) and 21 s (75 k-points) on 4 vCPUs (Intel Xeon).", "r²SCAN single point with band energies, 2 runs (9 atoms, 75 k-points): 16 s (bands at 12 k-points) and 59 s (bands at 43 k-points) on 4 vCPUs (Intel Xeon).", "r²SCAN+SOC single point with band energies (9 atoms, 75 k-points, with a search for the band edges over many further k-points): 61 s on 16 vCPUs (AMD EPYC).", "Together these used 24 vCPU-minutes."]}}